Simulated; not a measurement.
{"step": "HCO* → CH* + O*", "face": "Cu(111)", "about": "Part of a network of reactions for the thermal atomic layer deposition of Cu on itself. The slab was cut from the crystal at rev-vdW-DF2's lattice (a = 3.608 Å), and is 6.2 Å thick, with its lowest 50% of atoms held. In rev-vdW-DF2's tests of this slab with Cl, CO and an adatom, a finer k-mesh than the energies' moved an energy of adsorption by up to 0.02 eV (1.4%), a wider cell (where the site was the same) by 0.03 eV (2.2%), and more held layers by 0.04 eV (3.0%), where the percentages are of those energies' mean size.", "method": "Plane-wave PAW DFT in our DFT code. rev-vdW-DF2 made the structures and vibrations, from starts that learned potentials proposed, and r²SCAN+rVV10, optB88-vdW and RPBE are single points on those structures. optB88-vdW is close kin to rev-vdW-DF2, so their agreement shows little, and RPBE has no dispersion, so it binds large fragments too weakly. A star marks what is adsorbed. Each fragment is alone in its cell on a clean face, where a film that grows is crowded and rough. Energies are electronic, with no zero-point energy unless they say so. The slab is Cu64, with its lowest 32 atoms held, in a cell of 0.90 nm² by 22.5 Å, with a dipole correction. Its k-mesh is 2×2 shifted for structures and 4×4 shifted for energies, which are extrapolated from a Gaussian smearing of 0.2 eV. Each energy had a search for lower electronic states. rev-vdW-DF2's also tested for a magnet, and the other methods have spin only where it found one. Wavenumbers are with the slab held still, so by the reduced mass the stretch of a bond to one of its atoms is too low, by up to about half where that atom is much the lighter. Reactants and products are each at their lowest found, and apart, from runs that aren't among those timed here. Atoms count as bonded within 1.22 times the sum of their covalent radii plus 0.1 Å, and hollows of different stacking aren't told apart.", "search": "The learned potential PET-MAD began 18 scans and 40 guesses with the bonds half made, and refined the lowest, which it also tried at 24 other places. Another learned potential climbed from 32 copies of the lowest tops. DFT tried 1 of the lowest paths, and a lower one may exist. Moves between sites and conformers are taken to be faster than the step. One calculator jumped between all these structures, which is the likely cause of any warning on its trajectory's energy.", "known_errors": ["Against 15 barriers of small molecules on Ru, Rh, Ir and NiAl, derived from measurements (three are those of functionals that match molecular beams, one of them RPBE), the mean absolute error was 0.41 eV (46% of the mean size) in rev-vdW-DF2, 0.50 (55%) in r²SCAN+rVV10, 0.35 (39%) in optB88-vdW and 0.16 (18%) in RPBE. On average rev-vdW-DF2 put the 7 from the gas 0.56 eV (77%) too low, the 5 splittings on the surface 0.29 eV (31%) too low and the 3 recombinations 0.28 eV (22%) too high. In rev-vdW-DF2, 29 differences between them of over 0.2 eV (0.87 on average) were 58% off, and 86% had the right sign. So rev-vdW-DF2 missed our pass mark (0.2 eV and 25%, with differences under 50% off and 85% right in sign). RPBE met it. Trends between faces are barely tested. No measured case had a halogen, a precursor or a large ligand, or was on Mo or a silicide.", "A random 162 steps were searched again on PET-MAD alone, about three times as hard and from another seed. In rev-vdW-DF2 its top was over 0.1 eV lower (about 14% of a typical barrier) in 24, and that much higher in 11. Only 10 of the lower ones were converged saddles that lead to the products, and those were at most 0.5 eV lower.", "As a test of the program alone, VASP made r²SCAN+rVV10 single points on the same structures for 1099 steps of smaller fragments without spin. Its barriers differed from our DFT code's by a mean 0.004 eV (0.6% of their mean size), and by at most 0.03."], "outcome": "The top is a saddle that was converged on DFT's forces, with a negative curvature along its mode. DFT relaxations from its two sides gave the structures before and after it. Those could stop at 0.05 eV/Å, so either may be a shelf and no true minimum.", "top_above_the_reactants_eV": {"rev-vdW-DF2": 1.52, "r²SCAN+rVV10": 1.41, "optB88-vdW": 1.54, "RPBE": 1.73, "range": "0.32 eV, 21% of their mean size (0.13 eV without RPBE)"}, "reaction_energy_eV": {"rev-vdW-DF2": 0.6, "r²SCAN+rVV10": 0.36, "optB88-vdW": 0.63, "RPBE": 0.82, "range": "0.46 eV, 76% of their mean size (0.27 eV without RPBE)", "signs": "agree"}, "rates": {"about": "By transition-state theory, at kT/h over the highest in free energy of the top and the two sides, with no tunnelling, diffusion or count of equivalent paths. Where two fragments meet, a constant is per site, and is to be multiplied by both coverages. The adsorbate's atoms vibrate harmonically on a rigid slab, with imaginary modes and those under 50 cm⁻¹ raised to that, which understates the entropy of what is loosely bound.", "°C": [200, 300, 400], "forward": {"rev-vdW-DF2_zero_point_change_to_the_top_eV": -0.05, "rev-vdW-DF2_prefactor_over_the_top_at_300_°C_per_s": "9.0e+11", "log10_rate_constant_per_s": {"rev-vdW-DF2": [-3.7, -0.9, 1.0], "r²SCAN+rVV10": [-2.6, 0.0, 1.8], "optB88-vdW": [-3.9, -1.1, 0.8], "RPBE": [-6.0, -2.8, -0.6], "range": [3.4, 2.8, 2.4], "range_without_RPBE": [1.3, 1.1, 1.0]}}, "backward": {"rev-vdW-DF2_zero_point_change_to_the_top_eV": -0.02, "rev-vdW-DF2_prefactor_over_the_top_at_300_°C_per_s": "1.2e+13", "log10_rate_constant_per_s": {"rev-vdW-DF2": [3.5, 5.2, 6.4], "r²SCAN+rVV10": [2.0, 4.0, 5.4], "optB88-vdW": [3.6, 5.3, 6.5], "RPBE": [3.5, 5.2, 6.4], "range": [1.6, 1.3, 1.1], "range_without_RPBE": [1.6, 1.3, 1.1]}}}, "in_rev-vdW-DF2": {"apart": {"HCO*": "C to 1 Cu; O to 1 Cu", "CH*": "C to 3 Cu", "O*": "O to 3 Cu"}, "along_the_path": {"before": {"eV_against_the_top_on_the_structures_mesh": -1.66, "parting_C1–O3_Å": 1.25, "bonded": "C to 2 Cu; O to 1 Cu"}, "top": {"eV_against_the_top_on_the_structures_mesh": 0.0, "parting_C1–O3_Å": 1.96, "bonded": "C to 3 Cu; O to 3 Cu"}, "after": {"eV_against_the_top_on_the_structures_mesh": -0.68, "parting_C1–O3_Å": 3.46, "bonded": "C to 4 Cu; O to 3 Cu"}}, "at_the_top": {"bonds_to_the_slab_Å": {"C1–Cu(s)": [1.89, 1.93, 2.11], "O3–Cu(s)": [1.94, 1.94, 2.05]}, "own_bonds_Å": {"C1–H2": 1.09}, "bader_charge_e": -1.14, "bader_charges_e": {"C1": -0.38, "H2": 0.1, "O3": -0.86}, "work_function_eV": {"clean": 5.02, "with_it": 5.04}, "d_band_centre_of_the_bonded_atoms_when_clean_eV": -2.44, "largest_move_of_a_slab_atom_Å": 0.23, "wavenumbers_cm-1": "407i 177 345 395 438 501 611 872 3056", "structure_Å": "C1 0.00 0.00 1.27; H2 0.11 -0.09 2.36; O3 1.08 1.64 1.26; Cu(s) -1.42 0.39 0.08; Cu(s) -0.03 -1.79 0.15; Cu(s) 1.43 0.21 -0.01; Cu(s) -0.13 2.61 0.10; Cu(s) 2.52 2.56 0.13"}}, "run_times": ["a search for a fragment's poses with the learned potential PET-MAD (67 atoms): 185 s on 16 vCPUs (Intel Xeon).", "a search for a step's saddles with the learned potential PET-MAD (67 atoms): 317 s on 16 vCPUs (AMD EPYC).", "rev-vdW-DF2 search for a saddle and its ends in our DFT code, with the learned potential PET-MAD choosing the steps (67 atoms): 1,056 s on 16 vCPUs (Intel Xeon).", "rev-vdW-DF2 relaxation of a slab in our DFT code (64 atoms): 33 s on 16 vCPUs (AMD EPYC).", "rev-vdW-DF2 single point on a slab in our DFT code, with a search for lower electronic states, 3 runs (64 to 67 atoms): 61 to 624 s each on 16 vCPUs (AMD EPYC, Intel Xeon).", "r²SCAN+rVV10 single point on a slab in our DFT code, with a search for lower electronic states, 2 runs (64 to 67 atoms): 156 to 159 s each on 16 vCPUs (AMD EPYC).", "optB88-vdW single point on a slab in our DFT code, with a search for lower electronic states, 2 runs (64 to 67 atoms): 51 to 77 s each on 16 vCPUs (AMD EPYC, Intel Xeon).", "RPBE single point on a slab in our DFT code, with a search for lower electronic states, 2 runs (64 to 67 atoms): 42 to 100 s each on 16 vCPUs (AMD EPYC, Intel Xeon).", "searches for saddles and their ends with a learned potential, and not DFT (67 atoms): 8 s on one shared H100.", "rev-vdW-DF2 force constants of an adsorbate by finite differences in our DFT code (67 atoms): 685 s on 16 vCPUs (Intel Xeon)."]}